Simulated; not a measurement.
{"step": "O–H → H on another O, sought towards the channel's middle, in a cell of charge +1", "site": "one of the stack's own O atoms", "place": "2.4 Å into the amorphous InGa₃Zn₂O₈ from interface 1, amorphous InGa₃Zn₂O₈ under amorphous Al₂O₃", "stack": "amorphous Al₂O₃ on amorphous InGa₃Zn₂O₈", "series": ["a proton's hop in amorphous InGa₃Zn₂O₈, towards the channel's middle, in a stack of amorphous Al₂O₃ on amorphous InGa₃Zn₂O₈, by its depth at interface 1, amorphous InGa₃Zn₂O₈ under amorphous Al₂O₃"], "model": "The clean cell has 270 atoms and is 11.0 × 11.0 Å in the plane. It repeats 14 Å of amorphous InGa₃Zn₂O₈ and 11 Å of amorphous Al₂O₃, with no vacuum. The periodic stack has 14 Å of amorphous InGa₃Zn₂O₈ and 11 Å of amorphous Al₂O₃, with two abrupt interfaces and no hydrogen. Both glasses were melted and quenched together, with walls to keep their cations from mixing, on the learned potential NEP89, and then annealed on the learned potential PET-MAD, while a restraint kept the layers from polarising along the normal. This one was chosen from 8 that r²SCAN relaxed, by their energies, gaps, built-in fields and odd coordinations. It was quenched as InGaZnO₄, and Ga then replaced half of the In, evenly in depth and on the sites with fewer neighbours. r²SCAN aged it by keeping whichever of 1022 local disturbances lowered it, and relaxed its atoms and its period at a fixed area. The glass rearranged on that replacement, with atoms moving by up to 2.2 Å, so a site may have other neighbours than in the InGaZnO₄ stack. It is one model of many possible local structures.", "method": "Plane-wave PAW DFT in our DFT code, with waves that fade out about a cutoff of 510 eV and end at 561, the one k-point (¼, ¼, ¼) and 0.01 eV of Gaussian smearing. A model of springs sketched routes for this step, with its possible partners and the sides from which they meet. A learned potential followed those, and proposed 2 routes. The meta-GGA r²SCAN took a single point at each one's top, and relaxed the ends of each, with all atoms free in a fixed lattice. It ran a climbing-image nudged elastic band of five inner images on 1 of them. The screened hybrid HSE06 then relaxed that route's ends and band again. The values in the double range-separated hybrid HISS are single points on HSE06's structures. A charge's periodic images are removed by this study's own solution of Komsa and Pasquarello's model for layered dielectrics. A band edge is the bulk's in the same functional, lined up by the potential in its layer. Every functional's start, top and end were solved with a search for lower electronic states. This is one step at one site of one model, and another mechanism can be lower. The energies have no vibrations, tunnelling or temperature.", "known_errors": "Against 10 measured activation energies of H₂'s reaction with dangling bonds and of the H's loss, with zero-point terms, HSE06 was 0.35 eV off on average (16% of their size). That missed our marks, but beat predicting no change between like cases. The others' mean misses were: HISS 0.36 eV (17%), r²SCAN 0.39 eV (18%). At the Si and Ge of a channel, its barriers counted from H₂ in the gas were on average 0.33 eV too low (21%), and its energies to free an H atom 0.48 eV too high (18%). Some of the measured barriers count from H₂ dissolved in the oxide, which could move that first error by 0.1 eV (6%) either way. Those are all in Si, SiGe, SiC or SiO₂, and no other material's, passivant's or step's energy was checked. In 162 cases drawn at random, a wider search from another seed found a top over 0.1 eV lower in r²SCAN for 11, by up to 1.05 eV (65% of its barrier). In 124 cases, VASP's r²SCAN barrier on the same structures differed by 0.01 eV on average (0.9%).", "notes": ["In r²SCAN the start lies under 0.03 eV below the top, and so is hardly a minimum."], "conventions": "The reaction energy is the end's less the start's. Each is this route's own local minimum, with the reactants or the products side by side, and their lowest form can lie well under it. Atoms keep their numbers in the clean stack, but for added ones and the site's own H, which follow those, and z runs across the layers. Each near atom is given in one periodic image, so a bond may cross the cell's edge. An IAO charge is an atom's charge in our DFT code's intrinsic atomic orbitals. This thin cell's gap is wider than the bulk's, so it can hold a carrier on atoms that it would leave in a thick layer.", "bonds_in_HSE06": {"broken": ["O253–H271"], "formed": ["O129–H271"]}, "barrier_eV": {"HSE06": 0.05, "HISS": 0.11, "r²SCAN": 0.02}, "reverse_barrier_eV": {"HSE06": 0.18, "HISS": 0.24, "r²SCAN": 0.16}, "reaction_energy_eV": {"HSE06": -0.13, "HISS": -0.13, "r²SCAN": -0.14}, "agreement_of_the_functionals": {"spread_of_the_barrier": "0.09 eV, where HSE06's barrier is 0.05 eV", "all_give_the_reaction_energy_one_sign": true}, "paths": {"HSE06": {"distance_along_it_angstrom": [0.0, 0.21, 0.39, 0.54, 0.71, 0.85, 1.0], "uncorrected_energy_eV": [0.0, 0.02, 0.05, 0.0, -0.1, -0.13, -0.13], "lengths_angstrom": {"O129–H271": [1.59, 1.47, 1.27, 1.12, 1.03, 1.01, 1.0], "O253–H271": [1.01, 1.05, 1.16, 1.32, 1.49, 1.56, 1.6]}}, "r²SCAN": {"distance_along_it_angstrom": [0.0, 0.18, 0.27, 0.43, 0.59, 0.72, 0.88], "uncorrected_energy_eV": [0.0, 0.01, 0.02, -0.03, -0.11, -0.14, -0.14], "lengths_angstrom": {"O129–H271": [1.53, 1.41, 1.3, 1.14, 1.04, 1.02, 1.01], "O253–H271": [1.03, 1.08, 1.15, 1.3, 1.47, 1.54, 1.58]}}}, "hydrogen's_vibrations_in_r²SCAN": {"moving_atoms_with_all_others_held": ["H271"], "harmonic_modes_per_cm": {"start": [1049, 1309, 2349], "top": [469, 1262, 1536], "end": [1032, 1260, 2709]}, "note": "The top's unstable mode needs atoms that are held here, so it isn't among these, and the top's zero-point term keeps a mode too many.", "zero_point_energy_to_add_eV": {"barrier": {"H": -0.089, "D": -0.063}, "reverse_barrier": {"H": -0.107, "D": -0.076}, "reaction_energy": {"H": 0.018, "D": 0.013}}}, "electrons_in_HSE06": {"gap of amorphous InGa₃Zn₂O₈, eV": 2.86, "start": {"iao_charges": {"H271": 0.36, "O129": -0.92, "O253": -0.76}}, "top": {"iao_charges": {"H271": 0.35, "O129": -0.88, "O253": -0.81}}, "end": {"iao_charges": {"H271": 0.36, "O129": -0.8, "O253": -0.89}}}, "ends_in_HSE06": {"start": [{"atom": "H271", "bonds_angstrom": {"O253": 1.013}}, {"atom": "O129", "bonds_angstrom": {"Ga13": 1.819, "Zn60": 2.033, "Ga10": 2.072}, "bond_angles_degrees": [93.1, 107.9, 114.9]}, {"atom": "O253", "bonds_angstrom": {"H271": 1.013, "Ga18": 1.914, "Ga8": 1.985}, "bond_angles_degrees": [99.0, 125.5, 125.8]}], "end": [{"atom": "H271", "bonds_angstrom": {"O129": 1.002}}, {"atom": "O129", "bonds_angstrom": {"H271": 1.002, "Ga13": 1.851, "Zn60": 2.194, "Ga10": 2.204}, "bond_angles_degrees": [91.3, 108.1, 109.8, 110.9, 117.1, 118.8]}, {"atom": "O253", "bonds_angstrom": {"Ga18": 1.855, "Ga8": 1.915, "Zn44": 2.162}, "bond_angles_degrees": [89.6, 123.5, 129.9]}]}, "near_atoms_in_HSE06_angstrom": {"start": {"H271": [-0.09, 0.05, 0.22], "O253": [-0.23, 0.59, 1.07], "O129": [0.38, -0.47, -1.21], "Ga18": [0.37, 2.3, 0.45], "Zn44": [0.93, -1.26, 2.09], "Ga13": [1.66, 0.65, -1.84], "Zn53": [-1.62, -2.06, 0.1], "O218": [-2.52, -0.41, -0.56], "O74": [0.02, -2.54, 0.92], "Zn60": [-1.24, -0.7, -2.42], "O85": [1.76, 2.09, -0.7], "Ga8": [-1.67, 0.27, 2.4], "Ga30": [-2.37, 1.46, -1.1], "O78": [-1.18, 2.74, -0.48], "Ga10": [1.03, -2.42, -1.52], "O193": [2.54, -0.3, 1.76], "O81": [-0.83, -2.69, -1.57], "O83": [-0.74, -1.19, 3.11], "O245": [3.35, -0.1, -1.61], "O95": [1.26, 1.2, -3.55], "O263": [1.68, -1.76, -3.24], "O204": [-1.29, 1.5, 3.65]}, "top, those over 0.1 Å from the start": {"H271": [0.0, 0.0, 0.0], "Zn44": [0.89, -1.19, 2.03]}, "end, those over 0.1 Å from the start": {"H271": [0.13, -0.14, -0.31], "Ga18": [0.36, 2.2, 0.52], "Zn44": [0.84, -1.1, 1.98], "Ga13": [1.74, 0.73, -1.86], "Zn60": [-1.37, -0.72, -2.45], "O81": [-0.83, -2.58, -1.64]}}, "run_times": ["r²SCAN relaxation in our DFT code (270 atoms): 85 s on 16 vCPUs (AMD EPYC).", "r²SCAN single point with a search for lower states in our DFT code, 4 runs (270 to 271 atoms): 137 to 217 s each on 16 vCPUs (AMD EPYC).", "sketches of the reaction's routes from a model of springs: 8 s on 2 vCPUs (AMD EPYC).", "searches for saddles and their ends with a learned potential, and not DFT (271 atoms): 33 s on one shared H100.", "r²SCAN single point in our DFT code, 2 runs (271 atoms): 54 to 61 s each on 16 vCPUs (AMD EPYC).", "r²SCAN relaxation of a reaction's end in our DFT code, 4 runs (271 atoms): 106 to 153 s each on 16 vCPUs (AMD EPYC).", "r²SCAN elastic band in our DFT code (271 atoms): 664 s on 16 vCPUs (AMD EPYC).", "HSE06 relaxation in our DFT code (270 atoms): 25 s on one H200.", "HSE06 single point with a search for lower states in our DFT code (270 atoms): 588 s on 32 vCPUs (AMD EPYC).", "HSE06 relaxation of a reaction's end in our DFT code, 2 runs (271 atoms): 16 to 19 s each on one H100.", "HSE06 elastic band in our DFT code (271 atoms): 78 s on one H100.", "HSE06 single point with a search for lower states in our DFT code (271 atoms): 35 s on one H200.", "HSE06 single point with a search for lower states in our DFT code, 2 runs (271 atoms): 41 s each on one H100.", "HISS single point with a search for lower states in our DFT code, 2 runs (271 atoms): 50 to 64 s each on one H200.", "HISS single point with a search for lower states in our DFT code (270 atoms): 559 s on 32 vCPUs (AMD EPYC).", "HISS single point with a search for lower states in our DFT code (271 atoms): 55 s on one H100.", "r²SCAN displacements of hydrogen in our DFT code, 3 runs (271 atoms): 178 to 204 s each on 16 vCPUs (AMD EPYC)."]}